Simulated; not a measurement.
{"subject": "cubic ZnS with Cl on 1.56% of the S sites (4.0×10²⁰ cm⁻³)", "series": ["Dopants on 1.56% of the S sites of cubic ZnS (4.0×10²⁰ cm⁻³)", "Cl on S in cubic ZnS"], "host": {"name": "cubic ZnS", "space_group": "F-43m", "conventional_vectors_ang": {"a": [5.39, 0.0, 0.0], "b": [0.0, 5.39, 0.0], "c": [0.0, 0.0, 5.39]}, "about": "Its lattice was relaxed beforehand in our DFT code, with r²SCAN.", "conduction_edge_at": "Γ", "valence_edge_at": "Γ"}, "cell": {"about": "One neutral dopant in a periodic cell with the undoped lattice, so the dopants form an ordered array, all of them substitutional, with no pairs, clusters or compensating defects. It doesn't show whether so much can be dissolved, or how much of it would be active in a real sample. In particular, one neutral dopant can't form a negative DX centre by taking another's electron.", "formula": "Zn64S63Cl", "nearest_dopants_apart_ang": 15.2, "vectors_ang": [[0.0, 10.78, 10.78], [10.78, 0.0, 10.78], [10.78, 10.78, 0.0]]}, "structure": {"method": "r²SCAN in VASP 6.6.1 (our patched build), on a k-mesh of 3×3×3, through Γ, with our own optimiser. PBEsol first relaxed 6 starts with no symmetry in a cell of 64 atoms: the dopant on its site, with its neighbours moved out or in, with a bond broken in either of two ways, and shaken. r²SCAN then relaxed the lowest few there, each with the symmetry that it nearly had, and the best once more with no symmetry and a bond stretched. The lowest, and up to three others that might be lower at this concentration, were then relaxed in this cell. A form with less symmetry is taken only if it's lower by about 0.03 eV. In r²SCAN, a dopant whose valence differs from the replaced atom's began with a moment, and unless one is given lost it, or was lower without it. A hybrid's own relaxation, which wasn't run, might trap a carrier that this leaves free.", "site": "S site, beside 4 Zn", "point_group": "-43m", "keeps_the_site's_symmetry": true, "dopant's_move_ang": 0.0, "bonds_ang": ["Zn 2.553", "Zn 2.553", "Zn 2.553", "Zn 2.553"], "the_replaced_atom's_bonds_ang": ["Zn 2.334", "Zn 2.334", "Zn 2.334", "Zn 2.334"], "atoms_near_the_dopant_ang": ["Cl 0.000 0.000 0.000", "Zn 1.474 -1.474 1.474", "Zn 1.474 1.474 -1.474", "Zn -1.474 -1.474 -1.474", "Zn -1.474 1.474 1.474", "S 2.703 2.703 0.016", "S -2.703 -2.703 0.016", "S 2.703 0.016 2.703", "S -0.016 -2.703 2.703", "S -2.703 0.016 -2.703", "S -0.016 2.703 -2.703", "S 0.016 2.703 2.703", "S -2.703 -0.016 2.703", "S -2.703 2.703 -0.016", "S 0.016 -2.703 -2.703", "S 2.703 -0.016 -2.703", "S 2.703 -2.703 -0.016"]}, "lattice_strain": {"method": "r²SCAN in VASP 6.6.1 (our patched build): the doped cell's stress, less the undoped cell's and corrected for the plane waves' cutoff and the forces left on its atoms, over the host's stiffness. This is the strain that would free the cell, to first order, averaged over the dopant's orientations. It includes the free carriers' own effect. The bands below are at the undoped lattice, and the gap's further change is the undoped host's under this strain, in r²SCAN.", "known_error": "Against measured lattices, for 17 dopants in Si, Ge, diamond, GaAs, GaSb and two oxides, the median error in the strain over the dopants' density was 0.25 Å³, or 9%, with every sign right, which passed our check. In those oxides, Nb's in SrTiO₃ was 1% too large, and Sn's in In₂O₃ 37% too small. It has no layered host.", "mean_linear_strain_percent": 0.221, "linear_strain_over_the_dopants'_density_ang3": 5.53, "gap's_further_change_eV": -0.031}, "bands": {"method": "Each method is a self-consistent run in VASP 6.6.1 (our patched build) on the structure above, with a Gaussian smearing of 0.08 eV and no spin–orbit coupling. Our own script unfolds its orbitals by projecting them on the host's Bloch states. A doped cell's band edge is where most of the weight of the host's edge state has gone, so the dopant's own states may lie in the gap beyond it. Where the dopant splits degenerate states, an edge or valley is the mean of those that fold onto one k-point of the cell. Changes are from the same cell with no dopant, and an edge's own shift is against the mean potential at the cores of the host's atoms beyond the dopant's neighbours. A share on an atom is that of the weight within all the atoms' spheres. Carriers count as free where over half of their orbital (or 35%, if that gives a whole number of them) lies on the host's few states nearest the edge, or nearly all on its nearest dozen, and the edge itself holds some. Two filled orbitals that share one such state evenly count as one. The plane waves reach 430 eV, with the PAW files Cl_GW, S_GW and Zn_GW. The undoped host's Fermi surface for that many carriers comes from fine k-meshes of its primitive cell, in the same method, at 0 K, and gives the rigid bands' values. The unfolded band's shift and slope at one pair of k-points then give the values with the dopant, and those with the same carriers in a uniform background in its place. Those points lie away from the array's Bragg planes, on HSE06's surface for the nearest of 0.5, 1, 2 or 3 carriers in the cell. An ordered array also slows an orbital just by mixing in the host's states that it folds nearby, as a random alloy wouldn't. So the slope is divided by that which the same mixture of up to 14 of the nearest would have in the rigid bands. The Fermi level and the edges keep the array's repulsion between those states, except among nearly level ones, whose mean is taken. The optical mass is ne²/ε₀ωp², with ωp unscreened, so a measured plasma edge lies lower by about √ε∞. It has no enhancement by phonons. None of these functionals has the carriers' dynamical screening, which narrows a real doped crystal's gap, and only the hybrid has part of their exchange. The absorption edge is the lowest vertical transition that the carriers don't block, whether or not it's allowed, with no excitons or band tails. The band that holds no carriers is taken to shift as its edge does. The array folds host states near the conduction edge onto each other, and the dopant's self-consistent potential mixes them. The scattering potential is the root-mean-square matrix element between those that first become nearly level, about 0.81 eV from the edge and 0.51 Å⁻¹ apart, times the cell's volume. Where a second band is nearly level at the same wavevector, the mean includes the element with it too, which may be zero by symmetry. In the Born approximation the rate of scattering between them goes as its square. It isn't a mobility, and says nothing of scattering between other states. It's left out where the dopant mixes them strongly with further levels.", "known_error": "The masses missed our check against measured plasma energies: for 10 pairs of host and dopant, HSE06's median error was 32%, and the meta-GGAs' 19 to 34%. In HSE06, Mo in In₂O₃ got no mass, and counts as a miss. P in Ge was within 1%, Sn in In₂O₃ about 10% too light, C in GaAs 45% too heavy, and Nb in SrTiO₃ 65% too light. Two labs' masses for Al in ZnO themselves differ by a factor of 1.8. The rise of the absorption edge, or of the Fermi level over the valence edge, missed our check: for 10 donors in oxides and GaN, HSE06's was always above the measured one, by a median of 0.24 eV, or 82%, and the meta-GGAs' by 0.23 to 0.29 eV. It had the right order in 39 of the 41 pairs of one lab's samples that differ by over 0.05 eV. The gap's narrowing by carriers missed our check: for Si in β-Ga₂O₃ and Zn in GaAs, HSE06 gave only about 12% of that inferred from measurements, and the meta-GGAs about 5%. In our tests on F in ZnO and Al in Si, a cutoff of 620 eV with finer grids moved the meta-GGAs' change of gap, Fermi level and mass by at most 1%. For Al in 54 atoms of Si, a finer k-mesh moved HSE06's by 3%, 1% and under 1%. The array's shape matters. For 147 dopants in two shapes of cell, scaled to one concentration, r²SCAN's change of gap differed by a median of 0.012 eV (28% of it), and for one in ten by over 0.04 eV, or more than its own size. Between two shapes of cell, for 120 donors and acceptors in r²SCAN, the dopant's effect on the Fermi level differed by a median of 0.006 eV (2% of its depth), and for one in ten by over 0.04 eV (9%). Its effect on the mass differed by under 4% of the mass for nine in ten.", "r²SCAN, a meta-GGA": {"k_mesh": "3×3×3, through Γ", "spin": "It was run without spin.", "outcome": "Each dopant gives 1 free electron to the host's conduction band, or 4.0×10²⁰ cm⁻³.", "undoped_gap_eV": 2.704, "gap_change_eV": -0.031, "conduction_edge": {"shift_eV": -0.055, "weight_kept_percent": 99, "on_the_dopant_percent": 1.0}, "valence_edge": {"shift_eV": -0.023, "weight_kept_percent": 97, "on_the_dopant_percent": 0.2}, "free_electrons": {"with_the_dopant": {"fermi_level_above_the_conduction_edge_eV": 0.716, "fermi_level_above_the_valence_edge_eV": 3.389, "absorption_edge's_rise_eV": 0.746, "optical_mass_in_electron_masses": 0.366, "unscreened_plasma_energy_eV": 1.23}, "undoped_in_a_uniform_background": {"gap_change_eV": -0.009, "fermi_level_above_the_conduction_edge_eV": 0.733, "absorption_edge's_rise_eV": 0.785, "optical_mass_in_electron_masses": 0.358, "unscreened_plasma_energy_eV": 1.24}, "undoped_with_rigid_bands": {"fermi_level_above_the_conduction_edge_eV": 0.732, "absorption_edge's_rise_eV": 0.792, "optical_mass_in_electron_masses": 0.358, "unscreened_plasma_energy_eV": 1.24, "states_at_the_fermi_level_per_eV_cm3": 1.1e+21}, "rigid_bands'_change_with_spin_orbit_coupling": {"fermi_level's_depth_eV": 0.0, "optical_mass_percent": 0}}, "band_at_the_fermi_surface": {"slope_over_the_undoped_band's": 0.98, "with_only_the_seven_nearest_put_down_to_the_array": 0.98, "with_the_array's_own_slowing": 0.96, "weight_kept_percent": 94, "on_the_dopant_percent": 1.7, "mostly_in_its_shell": "s", "on_the_replaced_atom_when_undoped_percent": 0.9}, "scattering_potential_for_electrons_eV_ang3": 100.0}, "TASK, a meta-GGA made for band gaps": {"k_mesh": "3×3×3, through Γ", "spin": "It was run without spin.", "outcome": "Each dopant gives 1 free electron to the host's conduction band, or 4.0×10²⁰ cm⁻³.", "undoped_gap_eV": 3.822, "gap_change_eV": -0.052, "conduction_edge": {"shift_eV": -0.074, "weight_kept_percent": 98, "on_the_dopant_percent": 1.1}, "valence_edge": {"shift_eV": -0.023, "weight_kept_percent": 97, "on_the_dopant_percent": 0.2}, "free_electrons": {"with_the_dopant": {"fermi_level_above_the_conduction_edge_eV": 0.621, "fermi_level_above_the_valence_edge_eV": 4.392, "absorption_edge's_rise_eV": 0.633, "optical_mass_in_electron_masses": 0.407, "unscreened_plasma_energy_eV": 1.16}, "undoped_in_a_uniform_background": {"gap_change_eV": -0.028, "fermi_level_above_the_conduction_edge_eV": 0.641, "absorption_edge's_rise_eV": 0.677, "optical_mass_in_electron_masses": 0.396, "unscreened_plasma_energy_eV": 1.18}, "undoped_with_rigid_bands": {"fermi_level_above_the_conduction_edge_eV": 0.638, "absorption_edge's_rise_eV": 0.701, "optical_mass_in_electron_masses": 0.398, "unscreened_plasma_energy_eV": 1.18, "states_at_the_fermi_level_per_eV_cm3": 1.2e+21}}, "band_at_the_fermi_surface": {"slope_over_the_undoped_band's": 0.98, "with_only_the_seven_nearest_put_down_to_the_array": 0.97, "with_the_array's_own_slowing": 0.95, "weight_kept_percent": 92, "on_the_dopant_percent": 1.9, "mostly_in_its_shell": "s", "on_the_replaced_atom_when_undoped_percent": 0.9}, "scattering_potential_for_electrons_eV_ang3": 120.0}, "LAK, a meta-GGA made for gaps and bonding": {"k_mesh": "3×3×3, through Γ", "spin": "It was run without spin.", "outcome": "Each dopant gives 1 free electron to the host's conduction band, or 4.0×10²⁰ cm⁻³.", "undoped_gap_eV": 3.191, "gap_change_eV": -0.036, "conduction_edge": {"shift_eV": -0.059, "weight_kept_percent": 98, "on_the_dopant_percent": 1.2}, "valence_edge": {"shift_eV": -0.023, "weight_kept_percent": 97, "on_the_dopant_percent": 0.2}, "free_electrons": {"with_the_dopant": {"fermi_level_above_the_conduction_edge_eV": 0.656, "fermi_level_above_the_valence_edge_eV": 3.811, "absorption_edge's_rise_eV": 0.68, "optical_mass_in_electron_masses": 0.388, "unscreened_plasma_energy_eV": 1.19}, "undoped_in_a_uniform_background": {"gap_change_eV": -0.001, "fermi_level_above_the_conduction_edge_eV": 0.68, "absorption_edge's_rise_eV": 0.739, "optical_mass_in_electron_masses": 0.374, "unscreened_plasma_energy_eV": 1.21}, "undoped_with_rigid_bands": {"fermi_level_above_the_conduction_edge_eV": 0.68, "absorption_edge's_rise_eV": 0.74, "optical_mass_in_electron_masses": 0.374, "unscreened_plasma_energy_eV": 1.21, "states_at_the_fermi_level_per_eV_cm3": 1.2e+21}}, "band_at_the_fermi_surface": {"slope_over_the_undoped_band's": 0.96, "with_only_the_seven_nearest_put_down_to_the_array": 0.96, "with_the_array's_own_slowing": 0.93, "weight_kept_percent": 90, "on_the_dopant_percent": 2.3, "mostly_in_its_shell": "s", "on_the_replaced_atom_when_undoped_percent": 0.9}, "scattering_potential_for_electrons_eV_ang3": 140.0}, "no_result": {"HSE06": "It wasn't run in this cell."}, "agreement": "The methods agree on the number of free carriers. At the undoped lattice the gap narrows in r²SCAN, TASK and LAK. Against the rigid bands', the optical mass changes by no more than 8% in r²SCAN, TASK and LAK."}, "run_times": ["PBEsol relaxation of a doped cell in VASP, 6 runs (64 atoms): 375 to 893 s each on 8 vCPUs (Intel Xeon).", "r²SCAN relaxation of a doped cell in VASP, 3 runs (64 to 128 atoms): 1,010 to 6,211 s each on 32 vCPUs (AMD EPYC).", "r²SCAN bands of the doped cell in VASP (128 atoms): 1,662 s on 32 vCPUs (AMD EPYC).", "r²SCAN bands of the undoped cell in VASP (128 atoms): 1,905 s on 32 vCPUs (Intel Xeon).", "r²SCAN bands of the undoped cell with carriers in a uniform background in VASP (128 atoms): 2,228 s on 32 vCPUs (AMD EPYC).", "TASK bands of the doped cell in VASP (128 atoms): 3,393 s on 32 vCPUs (Intel Xeon).", "TASK bands of the undoped cell in VASP (128 atoms): 2,257 s on 32 vCPUs (AMD EPYC).", "TASK bands of the undoped cell with carriers in a uniform background in VASP (128 atoms): 2,874 s on 32 vCPUs (AMD EPYC).", "LAK bands of the doped cell in VASP (128 atoms): 1,865 s on 32 vCPUs (Intel Xeon).", "LAK bands of the undoped cell in VASP (128 atoms): 2,827 s on 32 vCPUs (AMD EPYC).", "LAK bands of the undoped cell with carriers in a uniform background in VASP (128 atoms): 2,150 s on 32 vCPUs (Intel Xeon).", "r²SCAN stress of the doped cell in VASP (128 atoms): 4,572 s on 32 vCPUs (AMD EPYC).", "r²SCAN stress of the undoped cell in VASP (128 atoms): 3,055 s on 32 vCPUs (Intel Xeon)."]}